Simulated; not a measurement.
{"formula": "BaBiBS4", "space_group": "C2/m", "property": "band gap under pressure", "method": {"name": "r²SCAN, from cells of slightly less and more volume with the shape and atoms relaxed, at 0 K", "program": "dft", "known_error": "In our tests of r²SCAN on nine mostly stiff crystals without moments, the gap's dE/d ln V was on average 1.0 eV from the measured one and its dE/dP 7 meV per GPa, though a soft crystal's error per GPa can be many times that."}, "notes": ["The slopes leave out spin–orbit coupling, which can change them.", "The remaining notes are on the crystal's structure and ground state.", "Without spin–orbit coupling, the gap in r²SCAN of a compound of Pb, Bi or Po can be far wider than the real one, as it is in PbTe and Bi₂Te₃.", "With spin–orbit coupling a gap in r²SCAN is usually too narrow, so it needn't be nearer the real one than the gap without."], "caution": "Some of these results are doubtful; see the notes after them.", "structure": {"cell": {"a": 15.173, "b": 6.269, "c": 7.676, "beta": 101.29}, "sites": [["Ba", "4i", 0.1805, 0, 0.1905], ["Bi", "4i", 0.4515, 0, 0.2419], ["B", "4i", 0.1041, 0, 0.656], ["S", "4i", 0.0348, 0, 0.82], ["S", "4i", 0.3397, 0, 0.9546], ["S", "8j", 0.1395, 0.2477, 0.5708]], "relaxed_in": "r²SCAN", "starting_structure": "a measured one from the Crystallography Open Database"}, "values": {"gap_slope_with_pressure_meV_per_GPa": -109, "gap_slope_with_log_volume_eV": 2.57, "least_direct_gap_slope_with_log_volume_eV": 2.28, "hydrostatic_bulk_modulus_GPa": 23.5}, "ground_state": {"method": "r²SCAN", "program": "dft", "energy_above_hull_meV_per_atom": 0, "band_gap_eV": 2.34, "band_gap_with_spin_orbit_eV": 2.03, "magnetic_order": "none"}, "notes_on_the_results": {"notes": ["With 2% less and more volume (steps of 0.02 in ln V), and the shape and atoms relaxed, the pressure changes by +0.50 and −0.44 GPa, which is a bulk modulus of 23.5 GPa. Each 1% of volume changes a by 0.52%, b by 0.16% and c by 0.32%, and the angles too.", "The r²SCAN gap changes by −53 meV when squeezed and by +50 meV when stretched, so dE/d ln V is 2.57 eV and dE/dP is −109.4 meV per GPa.", "The least direct gap changes by −47 meV when squeezed and by +44 meV when stretched, so its dE/d ln V is 2.28 eV and its dE/dP is −96.8 meV per GPa.", "Its elastic constants didn't settle whether the structure is mechanically stable, and these results are for it with its symmetry kept."]}, "run_times": {"this_property": ["r²SCAN relaxation in a fixed cell, 9 runs (14 atoms, 96 k-points): from 9 s (3 steps) to 22 s (7 steps) on 16 vCPUs (AMD EPYC), summing to 2.2 min.", "r²SCAN single point with band energies, 3 runs (14 atoms, 30 k-points, bands at 44 k-points): 7 to 8 s each on 16 vCPUs (AMD EPYC), summing to 22 s.", "Together these used 41 vCPU-minutes."]}}